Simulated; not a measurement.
{"formula": "Sr2CoWO6", "space_group": "P2_1/c", "property": "surface energy and band edges", "of": {"face": "(0 0 1)", "termination": "half a plane of Sr, with O at 0.09 Å beneath it as cut"}, "method": {"name": "r²SCAN+U (U = 2.3 eV on Co and 3 eV on W) on a slab", "program": "dft", "known_error": "Magnets with a gap are untested, and on ten faces of other crystals ionisation energies were on average 0.8 eV too low in r²SCAN and 0.4 eV off in HSE06, and up to 1.7 and 1.1 too low. No slab in those tests had a U."}, "notes": ["The slab was started in the crystal's magnetic order, and no other was tried at the face.", "The band edges are the crystal's own, and leave out the face's states in the gap.", "The moments are sizes, for each element's outermost atoms, however deep those lie. Each is within a sphere whose radius is about 0.4 of its atom's shortest bond, so a change in that bond at the face changes the value by that alone.", "The cut leaves half of one plane on each side, and a face that ends in a whole plane can have very different values.", "The cut breaks 38.0 Sr–O (2.56 to 3.15 Å) and 6.3 Co–O (2.09 Å) bonds per nm², for the two new faces together.", "The slab is bare and stoichiometric. A learned potential (PET-OMat) chose its cut and starting positions, from which r²SCAN+U relaxed it, with its middle held. A reconstruction may have been missed.", "The values leave out spin–orbit coupling.", "The remaining notes are on the crystal's structure and ground state.", "In our tests on oxides, the gap in r²SCAN with a U missed measured ones by 0.5 eV on average, and was about as often too wide as too narrow.", "r²SCAN+U can choose the wrong magnetic order, or give one to a crystal that really has none."], "caution": "Some of these results are doubtful; see the notes after them.", "values": {"surface_energy_J_per_m2": 1.31, "ionisation_energy_eV": 3.56, "electron_affinity_eV": 0.92, "gap_at_face_eV": 2.5, "empty_surface_states_below_conduction_bottom_eV": 0.15, "tensile_surface_stress_averaged_over_directions_N_per_m": 1.2, "outer_atoms_move_out_from_slab_middle_A": {"Sr": -0.39}, "moment_within_spheres_of_topmost_atoms_μB": {"Co": 2.53}, "their_moment_within_spheres_in_the_crystal_μB": {"Co": 2.62}}, "structure": {"cell": {"a": 5.621, "b": 5.612, "c": 9.708, "beta": 125.27}, "sites": [["Sr", "4e", 0.253, 0.0199, 0.7499], ["Co", "2a", 0, 0, 0], ["W", "2d", 0.5, 0, 0.5], ["O", "4e", 0.208, 0.0077, 0.2609], ["O", "4e", 0.2645, 0.7162, 0.0266], ["O", "4e", 0.3146, 0.2363, 0.0284]], "relaxed_in": "r²SCAN+U (U = 2.3 eV on Co and 3 eV on W)", "starting_structure": "a measured one from the Crystallography Open Database", "slab": {"atoms": 120, "thickness_A": 23.8, "surface_cell": {"a": 5.61, "b": 11.24, "gamma": 90.0}}}, "ground_state": {"method": "r²SCAN+U", "program": "dft", "energy_above_hull_meV_per_atom": 0, "magnetic_order": "antiferromagnetic"}, "notes_on_the_results": {"notes": ["The lowest of the face's empty states lies only 1.07 eV under the vacuum level, and so may reach well outside the face.", "A calculation of the band edges in HSE06 failed.", "In the slab's middle, the orbitals that have a U started from the crystal's own filling. Near its faces they went on from a thinner slab's, which had started from that too. The free atoms were slightly shaken. Some or all of the outer Co ions ended in another filling than the crystal's. The outer ions' other fillings weren't searched, and one may lie lower.", "Another cut of this face gives 1.28 J/m², as the mean of its two sides."]}, "run_times": {"this_property": ["The learned potential PET-OMat, first guess at the structure, which DFT may not use (40 atoms): 10 s on 4 vCPUs (Intel Xeon).", "The learned potential PET-OMat, screening and relaxations of candidate slabs, 5 runs: from 91 s (at most 96 atoms, 1 face) to 18 min (at most 200 atoms, 9 faces) on 16 vCPUs, summing to 26 min.", "r²SCAN+U relaxation in a fixed cell, 11 runs (spin-polarised): from 1.8 min (40 atoms, 40 k-points, 5 steps) to 12 min (80 atoms, 6 k-points, cell with vacuum, 9 steps) on 16 vCPUs (Intel Xeon), summing to 67 min.", "r²SCAN+U single point, 16 runs (spin-polarised): from 20 s (40 atoms, 45 k-points) to 10 min (120 atoms, 8 k-points, cell with vacuum) on 16 vCPUs (Intel Xeon), summing to 59 min.", "r²SCAN+U single point with band energies, 5 runs (spin-polarised): from 22 s (40 atoms, 18 k-points, bands at 1 k-point) to 25 min (120 atoms, 8 k-points, bands at 22 k-points, cell with vacuum) on 16 vCPUs, summing to 62 min.", "HSE06 single point with band energies (40 atoms, 18 k-points, bands at 3 k-points, spin-polarised): 2.0 min on 32 vCPUs (AMD EPYC).", "HSE06 single point, 3 runs (80 atoms, spin-polarised, cell with vacuum): from 97 min (3 k-points) to 6.1 h (6 k-points) on 32 vCPUs, summing to 14 h.", "HSE06 single point, with its SCF unconverged, 2 runs (80 atoms, spin-polarised, cell with vacuum): 13 min (3 k-points) and 14 min (6 k-points) on 32 vCPUs.", "HSE06 single point, unfinished (80 atoms, 6 k-points, spin-polarised, cell with vacuum): 8.3 h on 32 vCPUs (Intel Xeon).", "Together these used 773 vCPU-hours.", "These runs were for 4 cuts of its faces together."]}}